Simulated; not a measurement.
{"formula": "Sc2VIr5B2", "space_group": "P4/mbm", "property": "relaxed structure and formation energy", "method": {"name": "r²SCAN", "program": "our DFT code", "known_error": "On magnetic metals in our tests, it missed measured formation enthalpies by 0.08 eV per atom and volumes by 2% on average. Its competing phases and elements may have used one too. Put on one zero, their energies agreed within 0.13 meV per atom in nine of ten, but about one magnetic run in fifty ended in another state."}, "notes": ["A learned potential took the relaxation's first steps, and DFT finished it. No distortion of lower symmetry was looked for, except any that an order of spins or orbitals brings, so the crystal may be unstable against one.", "The values with spin–orbit coupling rest on a further run, with no atom moved and the spins started along c. All the others leave it out. In our tests on six compounds, our DFT code and VASP differed by 0.01 eV per atom on average in the coupling's effect on the formation energy.", "The hull is built from a list of measured and predicted phases of these elements, in the same method. Most of those were relaxed by a learned potential and then loosely by DFT, which in a few left the potential's cell as it was.", "In our tests the cohesive energies of 22 transition metals missed by 0.4 eV per atom on average, and a compound carries its elements' errors in proportion.", "The states at the Fermi level are averaged over about 0.1 eV.", "A label such as Ir1 counts that element's sites, in the structure's order.", "Our list of phases has no other structure of this formula, so none was compared.", "r²SCAN can give a metal moments that are too large, or that the real one lacks, and can choose the wrong order."], "values": {"formation_energy_eV_per_atom": -0.857, "energy_above_hull_meV_per_atom": 19, "cohesive_energy_eV_per_atom": 6.93, "band_gap_eV": 0.0, "states_at_fermi_level_per_eV_per_atom": 0.24, "unenhanced_sommerfeld_coefficient_mJ_per_K2_per_mol_of_atoms": 0.56, "density_g_per_cm3": 13.87, "volume_Å3_per_atom": 13.45, "magnetic_order": "antiferromagnetic", "kind_of_order_is_decided_in_this_method": true, "net_moment_μB_per_formula_unit": 0.0, "formation_energy_with_spin_orbit_eV_per_atom": -0.838, "band_gap_with_spin_orbit_eV": 0.0, "states_at_fermi_level_with_spin_orbit_per_eV_per_atom": 0.24, "dimensions_of_bonding": 3, "is_polar": false, "nearest_neighbours_Å": {"Ir–B": 2.19, "V–Ir": 2.64, "Sc–B": 2.66}, "neighbours": {"Sc": "3 B (1 at 2.66 and 2 at 2.85 Å), 10 Ir (2 at 2.80, 4 at 2.85 and 4 at 2.95 Å), 2 Sc at 3.06 Å and 2 V at 3.45 Å", "V": "8 Ir at 2.64 Å, 2 V at 3.06 Å and 4 Sc at 3.45 Å", "Ir1": "4 B at 2.23 Å, 6 Ir (4 at 2.72 and 2 at 3.06 Å) and 4 Sc at 2.80 Å", "Ir2": "2 B at 2.19 Å (89° apart), 2 V at 2.64 Å, 6 Ir at 2.72 to 3.06 Å and 4 Sc (2 at 2.85 and 2 at 2.95 Å)", "B": "6 Ir (4 at 2.19 and 2 at 2.23 Å) and 3 Sc (1 at 2.66 and 2 at 2.85 Å)"}, "lowest_mixture_of_other_formulas": [{"formula": "Sc2Ir6B", "space_group": "Fm-3m", "share_of_atoms": 0.6, "formation_energy_eV_per_atom": -0.825, "structure_is_from": "OQMD"}, {"formula": "VB", "space_group": "Cmcm", "share_of_atoms": 0.2, "formation_energy_eV_per_atom": -0.917, "structure_is_from": "the Materials Project"}, {"formula": "Sc3Ir5B2", "space_group": "P4/mbm", "share_of_atoms": 0.167, "formation_energy_eV_per_atom": -0.961, "structure_is_from": "the Materials Project"}, {"formula": "ScIr", "space_group": "Pm-3m", "share_of_atoms": 0.033, "formation_energy_eV_per_atom": -1.122, "structure_is_from": "the Materials Project"}], "energy_above_that_mixture_meV_per_atom": 19}, "measured": ["Measured at an unlisted temperature: a = 9.290 Å and c = 3.116 Å (Nagelschmitz and Jung, Chemistry of Materials 10, 3189, 1998; COD 4001735). The relaxed volume is 0.1% larger. In the measured cell, the relaxed fractional coordinates put every atom within 0.04 Å of its measured place.", "Measured: volume 13.45 Å³/atom (diffraction)."], "structure": {"cell": {"a": 9.37, "c": 3.065}, "sites": [["Sc", "4g", 0.1765, 0.6765, 0], ["V", "2a", 0, 0, 0], ["Ir", "2c", 0, 0.5, 0.5], ["Ir", "8j", 0.0706, 0.2184, 0.5], ["B", "4g", 0.3775, 0.8775, 0]], "relaxed_in": "r²SCAN", "before_relaxation": {"source": "a measured one from the Crystallography Open Database", "space_group": "P4/mbm", "cell": {"a": 9.29, "c": 3.116}, "sites": [["Sc", "4g", 0.176, 0.676, 0], ["V", "2a", 0, 0, 0], ["Ir", "2c", 0, 0.5, 0.5], ["Ir", "8j", 0.0706, 0.2162, 0.5], ["B", "4g", 0.375, 0.875, 0]]}}, "notes_on_the_results": {"notes": ["The formation energy is relative to hcp Sc (ferromagnetic in r²SCAN, unlike the real metal; the moments lower it by about 40 meV per atom), bcc V, fcc Ir and α-rhombohedral B.", "The relaxed crystal is itself among the listed phases, one from the Materials Project, and the Materials Project or the COD lists a sample in its space group.", "It has no gap, as the valence and conduction bands overlap, by at least 0.56 eV.", "With spin–orbit coupling it has no gap, as the valence and conduction bands overlap by at least 0.56 eV. Without it there is none, as they overlap by at least 0.56 eV. The two overlaps come from different k-points, so a change in them needn't all be the coupling's."]}, "run_times": {"relaxation_and_ground_state": ["Our DFT code, r²SCAN single point, 12 runs: from 12 s (20 atoms, 112 k-points, light settings) to 2.6 min (20 atoms, 400 k-points, spin-polarised) on 4 vCPUs, summing to 14 min.", "Our DFT code, r²SCAN single point (80 atoms, 100 k-points, spin-polarised): 2.4 min on 16 vCPUs (Intel Xeon).", "Our DFT code, r²SCAN relaxation (20 atoms, 144 k-points, spin-polarised, 8 steps): 1.8 min on 4 vCPUs (Intel Xeon 6975P-C).", "Our DFT code, r²SCAN relaxation (80 atoms, 36 k-points, spin-polarised, 6 steps): 1.8 min on 16 vCPUs (AMD EPYC 9R45).", "Our DFT code, r²SCAN relaxation (20 atoms, 400 k-points, spin-polarised, 4 steps): 5 s on one H100 GPU.", "Our DFT code, r²SCAN single point, 3 runs (40 atoms, spin-polarised, light settings): from 4.9 min (72 k-points) to 13 min (96 k-points) on 4 vCPUs (Intel Xeon), summing to 22 min.", "Our DFT code, r²SCAN single point with band energies, 3 runs (20 atoms, 400 k-points, spin-polarised): from 69 s (bands at 25 k-points) to 3.3 min (bands at 29 k-points) on 4 vCPUs, summing to 7.2 min.", "Our DFT code, r²SCAN single point with density of states (20 atoms, 90 k-points, 720-point k-mesh for the density of states, spin-polarised): 4 s on one H100 GPU.", "Our DFT code, r²SCAN+SOC single point with density of states (20 atoms, 90 k-points, 720-point k-mesh for the density of states): 4.3 min on 16 vCPUs (AMD EPYC).", "Our DFT code, r²SCAN+SOC single point with band energies (20 atoms, 90 k-points, bands at 14 k-points): 14 s on one H100 GPU.", "Together these used 5.3 vCPU-hours and 22 s of an H100."]}}